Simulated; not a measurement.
{"formula": "Ca3AuSn3", "space_group": "C2/m", "property": "electric field gradients and quadrupole couplings", "method": {"name": "r²SCAN", "program": "dft", "known_error": "These runs use's own PAW data, which differ from the ground state's."}, "notes": ["The gradients are for atoms at rest. Vzz is the tensor's principal value of largest size. A coupling is the size of eQVzz/h, for the isotope's tabulated quadrupole moment Q (Stone, IAEA, INDC(NDS)-0833, 2021). A site's number counts its element's sites in the structure's order.", "Spin–orbit coupling is left out, which can move the gradients at and beside Au and Sn. In our tests it moved some heavy elements' by next to nothing, and Bi's in Bi₂Se₃ by over half."], "caution": "Some of these results are doubtful; see the notes after them.", "structure": {"cell": {"a": 11.27, "b": 4.723, "c": 15.394, "beta": 109.48}, "sites": [["Ca", "4i", 0.0381, 0, 0.3838], ["Ca", "4i", 0.0965, 0, 0.9201], ["Ca", "4i", 0.2397, 0, 0.2341], ["Au", "4i", 0.2508, 0, 0.614], ["Sn", "4i", 0.3632, 0, 0.4611], ["Sn", "4i", 0.3829, 0, 0.9236], ["Sn", "4i", 0.4714, 0, 0.7664]], "relaxed_in": "r²SCAN", "starting_structure": "a calculated one from the Alexandria database"}, "values": {"sites": {"Ca1": {"Vzz_1e21_V_per_m2": 0.68, "asymmetry": 0.06, "isotope": "43Ca", "quadrupole_coupling_size_MHz": 0.674, "highest_NQR_line_MHz": 0.144}, "Ca2": {"Vzz_1e21_V_per_m2": 0.55, "asymmetry": 0.8, "isotope": "43Ca", "quadrupole_coupling_size_MHz": 0.544, "highest_NQR_line_MHz": 0.109}, "Ca3": {"Vzz_1e21_V_per_m2": -0.49, "asymmetry": 0.77, "isotope": "43Ca", "quadrupole_coupling_size_MHz": 0.48, "highest_NQR_line_MHz": 0.096}, "Au": {"Vzz_1e21_V_per_m2": 17.8, "asymmetry": 0.21, "Vzz_axis": "towards a neighbouring Sn", "isotope": "197Au", "quadrupole_coupling_size_MHz": 235, "highest_NQR_line_MHz": 118}, "Sn1": {"Vzz_1e21_V_per_m2": 14.3, "asymmetry": 0.11}, "Sn2": {"Vzz_1e21_V_per_m2": -13.8, "asymmetry": 1.0}, "Sn3": {"Vzz_1e21_V_per_m2": 16.9, "asymmetry": 0.54}}}, "ground_state": {"method": "r²SCAN", "program": "dft", "energy_above_hull_meV_per_atom": 0, "magnetic_order": "none"}, "notes_on_the_results": {"notes": ["By Löwdin's projections in the DFT code, Au's d orbitals hold 9.64 electrons, and dxy + dx²−y² − (dxz + dyz)/2 − dz² is −0.03, with z along the axis of Vzz. These counts move charge from anions to cations, so they compare only between sites with like neighbours, and to about 0.03 electron. A positive imbalance makes Vzz more positive, but uneven p orbitals, which aren't counted, often outweigh it.", "The gradient at Au is less sure than the known error says. Those of linear gold(I) were 11 to 38% too small, and those of square-planar gold(III) up to 1.9 mm/s off, most of all where the measured one is near zero.", "At Ca1, Ca2, Ca3, Sn1, Sn2 and Sn3, a coarser mesh of k-points may change the gradient by up to a quarter, or by 0.04 × 10²¹ V/m² where it is small.", "Where the asymmetry is near 1, Vzz's sign and axis say little."]}, "run_times": {"this_property": ["r²SCAN single point with electric field gradients (14 atoms, 540 k-points): 40 s on 16 vCPUs (Intel Xeon).", "r²SCAN single point with electric field gradients on a coarser k-mesh as a check (14 atoms, 288 k-points): 2.2 min on 4 vCPUs (Intel Xeon).", "r²SCAN single point (14 atoms, 288 k-points): 26 s on 16 vCPUs (AMD EPYC).", "Together these used 26 vCPU-minutes."]}}